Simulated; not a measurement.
{"formula": "KAgF4", "space_group": "I4/mcm", "property": "dielectric response", "method": {"name": "r²SCAN perturbation theory, at 0 K", "program": "dft", "known_error": "In our tests against measurements, in r²SCAN, electronic permittivities under 5, in transition metals' compounds, were typically 10% off (4 crystals), and static ones under 20 were 4% off (85, mostly measured at room temperature)."}, "notes": ["The indices and the reflectance, at normal incidence, hold well below the gap and above the vibrations, and the polarisability is by Clausius and Mossotti's relation. A single permittivity is a mean over directions, and the single index and the reflectance follow from the mean electronic permittivity. The principal indices are listed lowest first, and the birefringence is their spread.", "Tensors have x along a and y in the plane of a and b, and a Born tensor is that of the atom at its site's listed position, with a row for each direction of the field.", "The listed frequencies are harmonic, at Γ and transverse, with each degenerate set given once. Stability away from Γ wasn't calculated.", "The remaining notes are on the crystal's structure and ground state.", "In our tests on oxides and fluorides of Cu or Ag that is beyond divalent, the gap in r²SCAN was typically 45 to 65% narrower than HSE06's, which may itself be too wide."], "caution": "Some of these results are doubtful; see the notes after them.", "structure": {"cell": {"a": 5.821, "c": 11.643}, "sites": [["K", "4a", 0, 0, 0.25], ["Ag", "4d", 0, 0.5, 0], ["F", "16l", 0.1679, 0.6679, 0.1146]], "relaxed_in": "r²SCAN", "starting_structure": "a measured one from the Crystallography Open Database"}, "values": {"static_permittivity": 4.57, "electronic_permittivity": 2.38, "ionic_permittivity": 2.19, "refractive_index": 1.54, "principal_refractive_indices": [1.522, 1.522, 1.583], "birefringence": 0.061, "reflectance_below_the_gap": 0.046, "electronic_polarisability_Å3_per_formula_unit": 7.42, "static_permittivity_tensor": [[4.66, 0, 0], [0, 4.66, 0], [0, 0, 4.38]], "electronic_permittivity_tensor": [[2.32, 0, 0], [0, 2.32, 0], [0, 0, 2.51]], "born_charges_e": [{"site": "K", "mean": 1.31, "tensor": [[1.19, 0, 0], [0, 1.19, 0], [0, 0, 1.54]]}, {"site": "Ag", "mean": 2.08, "tensor": [[2.06, 0.51, 0], [0.51, 2.06, 0], [0, 0, 2.11]]}, {"site": "F", "mean": -0.85, "tensor": [[-0.81, -0.21, -0.39], [-0.21, -0.81, -0.39], [-0.34, -0.34, -0.91]]}], "infrared_active_frequencies_cm-1": [78, 134, 162, 220, 243, 258, 583, 589], "permittivity_that_each_adds": [0.75, 0.26, 0.49, 0.01, 0.28, 0.12, 0.15, 0.12], "other_optical_frequencies_cm-1": [22, 63, 113, 133, 146, 159, 197, 199, 225, 228, 235, 244, 484, 527, 532, 577], "highest_polar_longitudinal_frequency_cm-1": 630}, "ground_state": {"method": "r²SCAN", "program": "dft", "energy_above_hull_meV_per_atom": 0, "magnetic_order": "none"}, "notes_on_the_results": {"notes": ["Of the 2.19 that the ions add to the mean permittivity, 0.75 comes from the vibration at 78 cm⁻¹ (kinetic energy 62% Ag and 32% F), 0.49 from that at 162 cm⁻¹ (82% K) and 0.28 from that at 243 cm⁻¹ (79% F and 19% Ag). The polar vibrations' mean frequency, weighted by what each adds and taken over inverse squares, is 115 cm⁻¹.", "The lowest optical vibration's kinetic energy is 96% F, and the highest one's 71% F and 29% Ag.", "The lowest vibration at Γ, at 22 cm⁻¹, is too near zero to tell whether the crystal would distort.", "The structure's symmetry forbids piezoelectricity."]}, "run_times": {"this_property": ["r²SCAN DFPT Γ-point phonons, permittivity and Born charges with their ground state (12 atoms, 75 k-points, further k-points of its own for the field's response): 55 s on 16 vCPUs (Intel Xeon)."]}}